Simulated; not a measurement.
{"formula": "Ag2CuSiS4", "space_group": "I-4", "property": "orbital make-up of the electronic states", "method": {"name": "r²SCAN, with Löwdin's projections of the states", "program": "our DFT code", "known_error": "In our tests on 61 crystals, our DFT code and VASP agreed within 0.05 eV on a centre and 1 point on a share nine times in ten, but another choice of orbitals often changes a share by 10 to 60% of itself, and typically moves a centre by 0.1 eV, or by 0.3 for an early metal's d and 0.7 for a metal's p."}, "notes": ["Our DFT code projects the states on free atoms' orbitals, made orthogonal by Löwdin's method, and our own script averages over energy, so counts and shares are approximate.", "A shell's centre is the mean energy of the middle 80% of its filled states, over all its element's atoms, and its marks are the means around their 10% and 90% points. Its count includes its share of the bonds, so a formally empty shell has one too.", "Energies are from the Fermi level, and states are counted down to −12 eV, or −17 for Si 3p and S 3p. A shell may have gaps between its marks, so its centre is a mean and needn't be a level. Weight in a distant band can pull a mark far out, and the centre too.", "Densities of states are of both spins, and are converged to about 5%, except beside narrow peaks and in dips. Those at the Fermi level are averaged over about 0.1 eV, so beside a steep edge they take in its tail.", "The rest of the states lies in shells that aren't named, such as most elements' outer s, or in no orbital, as between the atoms. Most metals' empty p shells aren't projected on, so their neighbours' counts and shares take in part of that weight."], "caution": "The crystal's structure or ground state is in some doubt; see the notes after the results.", "values": {"filled_shells": {"Ag 4d": {"electrons_per_atom": 9.8, "centre_eV": -3.37, "lower_mark_eV": -4.7, "upper_mark_eV": -1.6}, "Cu 3d": {"electrons_per_atom": 9.6, "centre_eV": -2.06, "lower_mark_eV": -3.9, "upper_mark_eV": -0.6}, "Si 3p": {"electrons_per_atom": 2.2, "centre_eV": null, "lower_mark_eV": null, "upper_mark_eV": -2.2}, "S 3p": {"electrons_per_atom": 4.8, "centre_eV": -3.42, "lower_mark_eV": -6.0, "upper_mark_eV": -0.6}}, "states_at_the_fermi_level_per_eV_per_atom": 0.65, "mean_states_per_eV_per_atom_in_ranges_from_the_fermi_level": {"−1.5 to 0 eV": 0.82, "−0.3 to 0 eV": 0.8, "0 to 0.3 eV": 0.41, "0 to 1.5 eV": 0.083}, "shares_at_the_fermi_level_percent": {"S 3p": 59, "Cu 3d": 22, "Ag 4d": 15, "Si 3p": 1, "the rest": 4}, "states_at_the_fermi_level_per_eV_per_atom_of_its_element": {"Ag 4d": 0.39, "Cu 3d": 1.14, "Si 3p": 0.042, "S 3p": 0.77}}, "structure": {"cell": {"a": 5.592, "c": 10.31}, "sites": [["Ag", "2a", 0, 0, 0], ["Ag", "2c", 0, 0.5, 0.25], ["Cu", "2b", 0, 0, 0.5], ["Si", "2d", 0, 0.5, 0.75], ["S", "8g", 0.201, 0.2626, 0.6296]], "relaxed_in": "r²SCAN", "starting_structure": "a calculated one from the Alexandria database"}, "ground_state": {"method": "r²SCAN", "program": "our DFT code", "energy_above_hull_meV_per_atom": 17, "magnetic_order": "ferromagnetic"}, "notes_on_the_results": {"notes": ["Part of Si 3p lies far down, among the s bands, which pull its lower mark down to −13.4 eV, and can pull its centre too, which comes out at −7.36 eV, so neither is given as a value.", "Within 1.5 eV of the Fermi level the density of states, per eV and atom and averaged over about 0.1 eV, is highest (1.04) at −1.40 eV. Within 1.5 eV of the Fermi level it is lowest (0.000) at +1.30 eV.", "The remaining notes are on the crystal's structure and ground state.", "DFT often gives a metal weak moments that the real one lacks, so this one's may not be real."]}, "run_times": {"this_property": ["Our DFT code, r²SCAN single point with density of states (8 atoms, 7×7×7 k-mesh, 14×14×14 k-mesh for the density of states, spin-polarised): 65 s on 16 vCPUs (AMD EPYC)."]}}